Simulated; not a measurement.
{"formula": "Ca5Zn2Ga", "space_group": "I4/mcm", "property": "Bader charges", "method": {"name": "r²SCAN, with Bader's analysis of the density", "program": "our DFT code", "known_error": "In our tests on over 100 crystals, our DFT code's and VASP's mean charges of an element differed by 0.01 e in the median, and by about 0.3 e at most, in perchlorates, where our DFT code's match a calculation with all the electrons."}, "notes": ["Sites are numbered by element in the order of the structure's list, and are given only where an element's atoms differ by 0.05 e or more.", "A Bader charge is not an oxidation state: in a salt it's usually smaller, and in an alloy it also counts how the atoms share the space.", "Our own script averages the atoms' charges, and gives any maximum of the density on a bond between two like atoms of a non-metal or metalloid to those atoms.", "Electrons between the atoms, as in an electride, count as an atom's unless the density has a maximum there."], "caution": "The crystal's structure or ground state is in some doubt; see the notes after the results.", "values": {"mean_charges_e": {"Ca": 1.26, "Zn": -1.64, "Ga": -2.99}, "charges_of_unlike_sites_e": {"Ca1": 1.2, "Ca2": 1.27}, "mean_basin_volumes_Å3": {"Ca": 18.0, "Zn": 39.8, "Ga": 63.3}}, "structure": {"cell": {"a": 7.687, "c": 15.755}, "sites": [["Ca", "4c", 0, 0, 0], ["Ca", "16l", 0.179, 0.679, 0.1489], ["Zn", "8h", 0.3894, 0.8894, 0], ["Ga", "4a", 0, 0, 0.25]], "relaxed_in": "r²SCAN", "starting_structure": "a calculated one from the Alexandria database"}, "ground_state": {"method": "r²SCAN", "program": "our DFT code", "energy_above_hull_meV_per_atom": 1, "magnetic_order": "ferromagnetic", "kind_of_order_is_decided_in_this_method": false}, "notes_on_the_results": {"notes": ["The remaining notes are on the crystal's structure and ground state.", "The magnetic order is undecided, since no order with opposed spins was tried. DFT often gives a metal weak moments that the real one lacks, so this one's may not be real."]}, "run_times": {"this_property": ["Our DFT code, r²SCAN single point with Bader charges, 2 runs (16 atoms, 200 k-points, spin-polarised): 50 to 51 s each on 16 vCPUs (AMD EPYC)."]}}